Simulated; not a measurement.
{"formula": "VSb4O12", "space_group": "P1", "property": "band gap and magnetic moments under pressure", "method": {"name": "r²SCAN+U (U = 1 eV on V), from cells of slightly less and more volume with the shape and atoms relaxed, at 0 K", "program": "dft", "known_error": "In our tests of r²SCAN on nine mostly stiff crystals without moments, the gap's dE/d ln V was on average 1.0 eV from the measured one and its dE/dP 7 meV per GPa, though a soft crystal's error per GPa can be many times that, and those tests say nothing of a magnet's slopes."}, "notes": ["The slopes leave out spin–orbit coupling, which can change them.", "The remaining notes are on the crystal's structure and ground state.", "r²SCAN+U can choose the wrong magnetic order, or give one to a crystal that really has none.", "A U can give moments to a compound with one d electron that really has none, as it does the metal SrVO₃, and VO₂, whose ions really pair."], "caution": "Some of these results are doubtful; see the notes after them.", "values": {"gap_slope_with_pressure_meV_per_GPa": null, "gap_slope_with_log_volume_eV": null, "least_direct_gap_slope_with_log_volume_eV": null, "log_moment_slope_with_log_volume": 0.38, "hydrostatic_bulk_modulus_GPa": 120}, "structure": {"cell": {"a": 5, "b": 5.42, "c": 7.556, "alpha": 94.93, "beta": 90.15, "gamma": 91}, "sites": [["V", "1a", -0.0016, 0.0001, 0.0013], ["Sb", "1a", 0.0132, 0.3968, 0.3084], ["Sb", "1a", 0.4985, 0.8635, 0.7654], ["Sb", "1a", 0.5151, 0.8715, 0.3021], ["Sb", "1a", 0.9983, 0.3925, 0.776], ["O", "1a", 0.1556, 0.3839, 0.5473], ["O", "1a", 0.1854, 0.7005, 0.8747], ["O", "1a", 0.1938, 0.0589, 0.2128], ["O", "1a", 0.2852, 0.1556, 0.8647], ["O", "1a", 0.3271, 0.5664, 0.2211], ["O", "1a", 0.3581, 0.8881, 0.536], ["O", "1a", 0.6663, 0.5452, 0.7264], ["O", "1a", 0.6708, 0.8675, 0.0295], ["O", "1a", 0.6985, 0.1901, 0.3491], ["O", "1a", 0.8333, 0.0511, 0.7535], ["O", "1a", 0.8348, 0.7036, 0.3583], ["O", "1a", 0.9076, 0.3363, 0.0389]], "relaxed_in": "r²SCAN+U (U = 1 eV on V)", "starting_structure": "a calculated one from the Materials Project"}, "ground_state": {"method": "r²SCAN+U", "program": "dft", "energy_above_hull_meV_per_atom": 69, "band_gap_eV": 1.6, "band_gap_with_spin_orbit_eV": 1.6, "magnetic_order": "ferromagnetic", "kind_of_order_is_decided_in_this_method": false}, "notes_on_the_results": {"notes": ["With 2% less and more volume (steps of 0.02 in ln V), and the shape and atoms relaxed, in the same magnetic order, the pressure changes by +2.50 and −2.31 GPa, which is a bulk modulus of 120 GPa. Each 1% of volume changes a by 0.36%, b by 0.27% and c by 0.35%, and the angles too.", "The r²SCAN+U gap changes by −10 meV when squeezed and by −85 meV when stretched. Those make no single slope, as the bottom of the conduction bands moves to another k-point when stretched. The squeezed side alone gives a dE/d ln V of 0.50 eV and the stretched side −4.25, and neither counts as a result.", "The least direct gap is given no slope, since the cell folds the bands of a smaller one.", "The integral of the spin density's size, which is 0.08 μB per atom, changes by −0.74% when squeezed and by +0.77% when stretched, so d ln m/d ln V is 0.38. The net moment doesn't change.", "The remaining notes are on the crystal's structure and ground state.", "The magnetic order is undecided, since the lowest states are too close to rank with confidence."]}, "run_times": {"this_property": ["r²SCAN+U relaxation in a fixed cell, 9 runs (17 atoms, 192 k-points, spin-polarised): from 96 s (4 steps) to 2.6 min (6 steps) on 16 vCPUs (AMD EPYC), summing to 19 min.", "r²SCAN+U single point with band energies, 3 runs (17 atoms, 192 k-points, bands at 95 k-points, spin-polarised): 49 to 60 s each on 16 vCPUs (AMD EPYC), summing to 2.7 min.", "Together these used 5.9 vCPU-hours."]}}